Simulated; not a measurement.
{"formula": "Tl5Se2I", "space_group": "I4/mcm", "property": "electronic permittivity and Born charges", "method": {"name": "HSE06 perturbation theory, with the ions held, on the structure from r²SCAN+rVV10", "program": "dft", "known_error": "In our tests of HSE06 on 19 crystals without moments, the electronic permittivity was typically 2% from the measured one, and at worst 35% too low."}, "notes": ["The structure's stability wasn't tested in HSE06.", "The values leave out spin–orbit coupling.", "The remaining notes are on the crystal's structure and ground state.", "Without spin–orbit coupling, a narrow gap in r²SCAN+rVV10 of a compound of Sb, Te, Hg or Tl can be too wide as well as too narrow.", "With spin–orbit coupling a gap in r²SCAN+rVV10 is usually too narrow, so it needn't be nearer the real one than the gap without."], "caution": "Some of these results are doubtful; see the notes after them.", "structure": {"cell": {"a": 8.671, "c": 13.521}, "sites": [["Tl", "4c", 0, 0, 0], ["Tl", "16l", 0.1436, 0.6436, 0.1399], ["Se", "8h", 0.3385, 0.8385, 0], ["I", "4a", 0, 0, 0.25]], "relaxed_in": "r²SCAN+rVV10", "starting_structure": "a calculated one from the Materials Project"}, "values": {"electronic_permittivity": null, "refractive_index": null, "principal_refractive_indices": null, "birefringence": null, "reflectance_below_the_gap": null, "electronic_polarisability_Å3_per_formula_unit": null, "electronic_permittivity_tensor": null, "born_charges_e": null}, "ground_state": {"method": "r²SCAN+rVV10", "program": "dft", "energy_above_hull_meV_per_atom": 0, "magnetic_order": "none"}, "notes_on_the_results": {"notes": ["Those differ slightly, which adds to the error of any difference between the runs, and can by itself fail a check.", "The numbers that follow are only as calculated, and are too unsure to count as results. The response to a field didn't converge with the k-points of our usual mesh, and no finer one was run.", "Electronic permittivity ε∞, with the ions held: 10.10 in the plane of a and b and 9.37 along c, with a mean of 9.85. Well below the gap and above the vibrations, the mean gives a refractive index of 3.139, and the birefringence is 0.117, with the lower index for a field along c.", "Born charges in e, as means over directions: Tl1 +2.14 (principal values +1.57, +2.43 and +2.43), Tl2 +2.06 (principal values +1.80, +2.15 and +2.25), Se −3.93 (principal values −4.99, −3.83 and −2.96), I −2.55 (principal values −2.91, −2.37 and −2.37).", "Where the gap without exact exchange is narrow or closed, as it is here, HSE06's electronic permittivity can be far off."]}, "run_times": {"this_property": ["HSE06 single point (16 atoms, 16 k-points): 31 s on 16 vCPUs (Intel Xeon).", "HSE06 DFPT permittivity and Born charges with their ground state (16 atoms, 16 k-points): 14 min on 32 vCPUs (Intel Xeon).", "r²SCAN DFPT permittivity and Born charges with their ground state (16 atoms, 16 k-points): 42 s on 16 vCPUs (AMD EPYC).", "r²SCAN DFPT permittivity and Born charges with their ground state (16 atoms, 75 k-points, further k-points of its own for the field's response): 92 s on 16 vCPUs (AMD EPYC).", "Together these used 8.3 vCPU-hours."]}}